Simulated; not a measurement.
{"formula": "LaRhPO", "space_group": "P4/nmm", "property": "relaxed structure and formation energy", "method": {"name": "r²SCAN", "program": "dft", "known_error": "On compounds other than oxides and halides in our tests, it missed measured formation enthalpies by 0.06 eV per atom and volumes by 1.6% on average. Its competing phases and elements may have used one too. Put on one zero, their energies agreed within 0.13 meV per atom in nine of ten, but about one magnetic run in fifty ended in another state."}, "notes": ["A learned potential took the relaxation's first steps, and DFT finished it. No distortion of lower symmetry was looked for, except any that an order of spins or orbitals brings, so the crystal may be unstable against one.", "The hull is built from a list of measured and predicted phases of these elements, in the same method. Most of those were relaxed by a learned potential and then loosely by DFT, which in a few left the potential's cell as it was.", "In our tests the cohesive energies of 22 transition metals missed by 0.4 eV per atom on average, and a compound carries its elements' errors in proportion.", "The states at the Fermi level are averaged over about 0.1 eV.", "The formation energy is relative to double hcp La, fcc Rh, black P (measured enthalpies usually start from red P or else from white P, which lies higher) and O₂ molecules.", "Our list of phases has no other structure of this formula, so none was compared."], "caution": "Some of these results are doubtful; see the notes after them.", "values": {"formation_energy_eV_per_atom": -2.265, "energy_above_hull_meV_per_atom": 0, "cohesive_energy_eV_per_atom": 6.16, "band_gap_eV": 0.0, "states_at_fermi_level_per_eV_per_atom": 0.31, "unenhanced_sommerfeld_coefficient_mJ_per_K2_per_mol_of_atoms": 0.74, "density_g_per_cm3": 6.86, "volume_Å3_per_atom": 17.47, "magnetic_order": "ferromagnetic", "kind_of_order_is_decided_in_this_method": false, "net_moment_μB_per_formula_unit": 0.36, "dimensions_of_bonding": 3, "is_polar": false, "nearest_neighbours_Å": {"Rh–P": 2.35, "La–O": 2.37}, "neighbours": {"La": "4 O at 2.37 Å and 4 P at 3.40 Å", "Rh": "4 P at 2.35 Å and 4 Rh at 2.86 Å [RhP₄ tetrahedron, angles 105 to 119°]", "P": "4 Rh at 2.35 Å and 4 La at 3.40 Å", "O": "4 La at 2.37 Å"}, "shortest_distances_of_other_pairs_Å": {"La–Rh": 3.65, "La–La": 3.78}, "lowest_mixture_of_other_formulas": [{"formula": "La2O3", "space_group": "P-3m1", "share_of_atoms": 0.417, "formation_energy_eV_per_atom": -3.683, "structure_is_from": "the Materials Project"}, {"formula": "Rh2P", "space_group": "Fm-3m", "share_of_atoms": 0.333, "formation_energy_eV_per_atom": -0.844, "structure_is_from": "the Materials Project"}, {"formula": "LaP", "space_group": "Fm-3m", "share_of_atoms": 0.167, "formation_energy_eV_per_atom": -1.823, "structure_is_from": "the Materials Project"}, {"formula": "RhP2", "space_group": "P2_1/c", "share_of_atoms": 0.083, "formation_energy_eV_per_atom": -0.741, "structure_is_from": "the Materials Project"}], "energy_above_that_mixture_meV_per_atom": -83}, "structure": {"origin_choice": 2, "cell": {"a": 4.046, "c": 8.541}, "sites": [["La", "2c", 0.25, 0.25, 0.3556], ["Rh", "2a", 0.75, 0.25, 0], ["P", "2c", 0.25, 0.25, 0.8599], ["O", "2b", 0.75, 0.25, 0.5]], "relaxed_in": "r²SCAN", "before_relaxation": {"source": "a calculated one from the Alexandria database", "space_group": "P4/nmm", "origin_choice": 2, "cell": {"a": 4.06, "c": 8.543}, "sites": [["La", "2c", 0.25, 0.25, 0.3558], ["Rh", "2a", 0.75, 0.25, 0], ["P", "2c", 0.25, 0.25, 0.8561], ["O", "2b", 0.75, 0.25, 0.5]]}}, "notes_on_the_results": {"notes": ["Through its 4 P and 4 O, La shares faces with 4 La, edges with 4 La and 4 Rh, and corners with 4 La and 8 Rh. Through its 4 P, Rh shares edges with 4 La and 4 Rh, and corners with 8 La and 4 Rh (Rh–P–Rh 119°).", "The relaxed crystal is itself among the listed phases, one from Alexandria.", "The magnetic order is undecided, since the lowest states are too close to rank with confidence. DFT often gives a metal weak moments that the real one lacks, so this one's may not be real."]}, "run_times": {"relaxation_and_ground_state": ["The learned potential PET-MAD, first guess at the structure, which DFT may not use (8 atoms): 15 s on 4 vCPUs (AMD EPYC).", "r²SCAN single point, 8 runs (8 atoms): from 9 s (294 k-points, light settings) to 35 s (576 k-points, spin-polarised) on 4 vCPUs (AMD EPYC), summing to 2.4 min.", "r²SCAN single point, 9 runs (spin-polarised): from 8 s (16 atoms, 196 k-points, light settings) to 23 s (32 atoms, 96 k-points, light settings) on 16 vCPUs (AMD EPYC), summing to 2.1 min.", "r²SCAN relaxation (8 atoms, 294 k-points, spin-polarised, 7 steps): 15 s on 16 vCPUs (AMD EPYC).", "r²SCAN single point with band energies (8 atoms, 576 k-points, bands at 160 k-points, spin-polarised): 14 s on 16 vCPUs (AMD EPYC).", "Together these used 52 vCPU-minutes."]}}